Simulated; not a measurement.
{"formula": "Na2MoO3(SeO3)", "space_group": "P2_13", "property": "relaxed structure and formation energy", "method": {"name": "r²SCAN", "program": "dft", "known_error": "On oxides and halides in our tests, it missed measured formation enthalpies by 0.07 eV per atom and volumes by 1% on average. Its competing phases and elements may have used any of our builds. Put on one zero, their energies agreed within 0.13 meV per atom in nine of ten, but about one magnetic run in fifty ended in another state."}, "notes": ["A learned potential took the relaxation's first steps, and DFT finished it. No distortion of lower symmetry was looked for, except any that an order of spins or orbitals brings, so the crystal may be unstable against one.", "The hull is built from a list of measured and predicted phases of these elements, in the same method. Most of those were relaxed by a learned potential and then loosely by DFT, which in a few left the potential's cell as it was.", "In our tests the cohesive energies of 22 transition metals missed by 0.4 eV per atom on average, and a compound carries its elements' errors in proportion.", "A label such as Na1 counts that element's sites, in the structure's order.", "The formation energy is relative to bcc Na, bcc Mo, trigonal Se and O₂ molecules.", "Our list of phases has no other structure of this formula, so none was compared.", "In a wide-gap oxide of Ti, V, Nb, Ta, Mo or W, the gap in r²SCAN is typically 0 to 15% below the measured edge of absorption, by our tests."], "values": {"formation_energy_eV_per_atom": -1.817, "energy_above_hull_meV_per_atom": 0, "cohesive_energy_eV_per_atom": 4.55, "band_gap_eV": 4.04, "gap_is_direct": false, "least_direct_gap_eV": 4.06, "density_g_per_cm3": 3.63, "volume_Å3_per_atom": 14.5, "magnetic_order": "none", "dimensions_of_bonding": 3, "is_polar": false, "nearest_neighbours_Å": {"Se–O": 1.71, "Mo–O": 1.75, "Na–O": 2.35}, "neighbours": {"Na1": "6 O (3 at 2.43 and 3 at 2.47 Å)", "Na2": "6 O (3 at 2.35 and 3 at 2.57 Å)", "Mo": "6 O (3 at 1.75 and 3 at 2.20 Å) [MoO₆ octahedron, uneven bonds, angles 72 to 104°]", "Se": "3 O at 1.71 Å [SeO₃ trigonal pyramid]", "O1": "1 Se at 1.71 Å, 1 Mo at 2.20 Å and 2 Na at 2.43 and 2.57 Å", "O2": "1 Mo at 1.75 Å and 2 Na at 2.35 and 2.47 Å"}, "shortest_distances_of_other_pairs_Å": {"Na–Na": 3.1, "Na–Mo": 3.53}, "lowest_mixture_of_other_formulas": [{"formula": "Na2Mo2O5(SeO3)2", "space_group": "C2/c", "share_of_atoms": 0.567, "formation_energy_eV_per_atom": -1.703, "structure_is_from": "the Materials Project"}, {"formula": "Na2MoO4", "space_group": "Fd-3m", "share_of_atoms": 0.233, "formation_energy_eV_per_atom": -2.239, "structure_is_from": "the Materials Project"}, {"formula": "Na2SeO3", "space_group": "P2_1/c", "share_of_atoms": 0.2, "formation_energy_eV_per_atom": -1.573, "structure_is_from": "the Materials Project"}], "energy_above_that_mixture_meV_per_atom": -15}, "measured": ["Measured at an unlisted temperature: a = 8.375 Å (Porter and Halasyamani, Journal of Solid State Chemistry 174, 441, 2003; COD 1536731). The relaxed volume is 1.3% smaller. In the measured cell, the relaxed fractional coordinates put every atom within 0.04 Å of its measured place.", "Measured: volume 14.69 Å³/atom (diffraction)."], "structure": {"cell": {"a": 8.339}, "sites": [["Na", "4a", 0.2523, 0.2523, 0.2523], ["Na", "4a", 0.467, 0.467, 0.467], ["Mo", "4a", 0.008, 0.008, 0.008], ["Se", "4a", 0.6732, 0.6732, 0.6732], ["O", "12b", 0.0046, 0.2558, 0.0999], ["O", "12b", 0.0136, 0.5778, 0.6893]], "relaxed_in": "r²SCAN", "before_relaxation": {"source": "a measured one from the Crystallography Open Database", "space_group": "P2_13", "cell": {"a": 8.375}, "sites": [["Na", "4a", 0.2501, 0.2501, 0.2501], ["Na", "4a", 0.468, 0.468, 0.468], ["Mo", "4a", 0.0073, 0.0073, 0.0073], ["Se", "4a", 0.6727, 0.6727, 0.6727], ["O", "12b", 0.0024, 0.2553, 0.0984], ["O", "12b", 0.0147, 0.5759, 0.6894]]}}, "notes_on_the_results": {"notes": ["Through its 6 O, Na1 shares faces with 1 Na and 1 Mo, and corners with 3 Na (Na–O–Na 99°), 3 Mo and 3 Se. Through its 6 O, Na2 shares faces with 1 Na and 1 Se, and corners with 3 Na (Na–O–Na 99°) and 6 Mo. Through its 6 O, Mo shares a face with 1 Na, and corners with 9 Na and 3 Se. Through its 3 O, Se shares a face with 1 Na, and corners with 3 Na and 3 Mo.", "The relaxed crystal is itself among the listed phases, one from the Materials Project, and the Materials Project or the COD lists a sample in its space group.", "No moments survive from a start with parallel spins.", "The band gap is indirect, from X to Γ. The least direct gap lies at a point near k = (0.2, 0.2, 0). Here k is in the reciprocal axes of the conventional cell."]}, "run_times": {"relaxation_and_ground_state": ["The learned potential PET-MAD, first guess at the structure, which DFT may not use (40 atoms): 14 s on 4 vCPUs (AMD EPYC).", "r²SCAN single point, 2 runs (40 atoms): 15 s (3×3×3 k-mesh, spin-polarised) and 20 s (5×5×5 k-mesh) on 16 vCPUs (AMD EPYC).", "r²SCAN relaxation (40 atoms, 3×3×3 k-mesh, 6 steps): 17 s on 16 vCPUs (AMD EPYC).", "r²SCAN single point with band energies, 2 runs (40 atoms, 3×3×3 k-mesh): 23 s (bands at 31 k-points) and 31 s (bands at 33 k-points) on 16 vCPUs (AMD EPYC).", "Together these used 29 vCPU-minutes."]}}